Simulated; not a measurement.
{"formula": "ZnGeAs2", "space_group": "I-42d", "property": "an insulator's band gap by Slater's half-occupation idea, a semilocal stand-in for GW", "method": {"name": "the DFT-1/2 method, starting from the crystal as relaxed in r²SCAN", "program": "VASP 6.6.1; Quantum ESPRESSO 7.5 for the free atoms' tabulated potentials", "run_in": "PBEsol-1/2", "in_general": "Ferreira, Marques and Teles's method (2008) adds to PBEsol the change in an atom's potential on losing half an electron, cut off to give the widest gap. It is self-consistent, without spin–orbit coupling. Against Tran and Blaha's measured gaps (2017), ours average 0.3 eV too wide for 32 semiconductors (at worst 1.0), and too narrow for five wide-gap oxides (0.5), seven wide-gap halides (1.0), and copper(I) oxide and halides (0.9). Quantum ESPRESSO's atomic code gives that change in the potential, and VASP the levels. Our own scripts trim the change, add it to the PAW data, choose the shells and radii, and find the band edges.", "caveats": ["Its base functional and its rule for d shells were kept here partly because the alternatives overshot measured gaps further, and this crystal may have been among those compared."]}, "caution": "Some of these results are doubtful; see the notes after them.", "values": {"band_gap_in_PBEsol-1/2_in_eV": 0.86, "excess_of_the_least_direct_gap_over_the_band_gap_in_PBEsol-1/2_in_eV": 0}, "structure": {"cell": {"a": 5.672, "c": 11.203}, "sites": [["Zn", "4a", 0, 0, 0], ["Ge", "4b", 0, 0, 0.5], ["As", "8d", 0.2509, 0.25, 0.125]], "relaxed_in": "r²SCAN", "starting_structure": "a measured one from the Crystallography Open Database"}, "notes_on_the_results": {"notes": ["Band gap in PBEsol-1/2, by VASP, on the structure that r²SCAN gave: 0.86 eV, direct, at Γ.", "In plain PBEsol, the valence top's projection on the atoms' orbitals is 76% As p. Half an electron was taken from As 4p.", "The radius was scanned on a coarser k-mesh, where plain PBEsol gives a gap of 0.13 eV. With As 4p's potential cut off at 1.76, 2.06 and 2.41 Å, the gap is 0.72, 0.86 and 0.64 eV, so 2.02 Å was taken, at the peak of a curve through those.", "With the correction, Zn 3d holds 10% of the top on that mesh, short of the quarter from which a shell is corrected. Correcting it too would give 1.03 eV there, in place of 0.86. That threshold is only a convention, and a like crystal may fall on its other side.", "With the correction, the projection is 77% As p and 10% Zn d at the valence top, and 32% As s, 31% Ge s, 18% As p and 18% Zn s at the conduction bottom.", "Band gap in r²SCAN itself, by our DFT code in the ground state: 0.60 eV, direct, at Γ."]}, "run_times": {"this_calculation": ["VASP, PBEsol-1/2 ground state and band-edge search, with the coarser runs that choose the correction (8 atoms, 5×5×5 k-mesh): 2.9 min on 16 vCPUs (AMD EPYC)."]}}